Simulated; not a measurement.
{"formula": "HfMoAl6", "space_group": "P4/mmm", "property": "optical response and colour of a metal", "method": {"name": "r²SCAN", "program": "dft", "known_error": "In our tests on 21 metals, its reflectance near 633 nm missed the measured one by 4 percentage points in the median, but by 19 to 28 in copper, TiN and AuAl₂, and in an earlier test by 38 in VN."}, "notes": ["The spectrum is that of independent particles, without local fields or spin–orbit coupling. The free electrons' damping isn't calculated, but taken as 0.1 eV. The transitions between bands are smeared by 0.1 eV, and their lifetimes, which would smooth peaks and dips, are left out.", "A reflectance is a flat surface's at normal incidence, and the colour is that of its mirror reflection in daylight. They and ε are means over polarisations. The film is free-standing and has that mean ε, and the sunlight is AM1.5G. The sphere is far smaller than the wavelength, and a value for a range is a mean over photon energy. The dip is the lowest clear local minimum from 390 to 750 nm, and its place is only rough.", "The lowest plasmon is taken as the first energy at which ε₁ rises through zero with an ε₂ under 2, or under 5 if that zero is sharp. The strongest peak of energy loss can lie far higher. Over 8 eV ε₁ often grazes zero, so the plasmon can be many eV wide, and another zero could have counted. Its energy hasn't been tested against measurement."], "structure": {"cell": {"a": 3.847, "c": 8.55}, "sites": [["Hf", "1a", 0, 0, 0], ["Mo", "1d", 0.5, 0.5, 0.5], ["Al", "1b", 0, 0, 0.5], ["Al", "1c", 0.5, 0.5, 0], ["Al", "4i", 0, 0.5, 0.2546]], "relaxed_in": "r²SCAN", "starting_structure": "a calculated one, made by putting other elements into a structure from the Materials Project or the Crystallography Open Database and relaxing it with the learned potential PET-OMat"}, "values": {"unscreened_plasma_energy_of_free_electrons_eV": 2.62, "least_unscreened_plasma_energy_over_polarisations_eV": 2.42, "polarisation_of_plasmon_and_onset": "across c", "lowest_plasmon_eV": 17.57, "interband_onset_eV": null, "reflectance_percent": {"450 nm": 54, "550 nm": 48, "633 nm": 53, "650 nm": 54}, "permittivity_at_633_nm": {"ε1": 7.7, "ε2": 25}, "dip_in_reflectance": {"wavelength_nm": 560, "reflectance_percent": 48}, "interband_ε2": {"0.5 eV": 7.6, "0.75 eV": 23, "1 eV": 21, "1.25 eV": 19, "1.5 eV": 23, "2 eV": 23, "3 eV": 26, "5 eV": 15}, "colour_CIELAB": {"L*": 76, "a*": 3, "b*": -5, "C*": 6}, "sunlight_absorbed_by_an_opaque_piece_percent": 47, "daylight_through_a_10_nm_film_percent": 20, "width_of_hyperbolic_range_eV": 0.0, "absorption_of_a_small_sphere_in_water_um2_per_um3": {"400 to 700 nm": 7.7, "700 to 1350 nm": 2.7}, "mean_interband_ε2_from_800_to_2500_nm": 19}, "ground_state": {"method": "r²SCAN", "program": "dft", "energy_above_hull_meV_per_atom": 18, "magnetic_order": "none"}, "notes_on_the_results": {"notes": ["The free electrons' plasma energy is 2.62 eV (2.7 across c and 2.4 along c). The plasmon is given for light polarised across c, where the crystal conducts best. That polarisation's ε₁ first rises through zero at 0.44 eV, but with an ε₂ of 18 that is too damped to count as a plasmon. The lowest zero that is sharp, or has little loss, is the plasmon at 17.57 eV.", "Up to 8 eV, the mean ε₂ of the transitions between bands has local peaks of 23 at 0.8 eV, 35 at 1.8 eV and 28 at 2.6 eV. For light polarised across c, the ε₂ of the transitions between bands is already over 1 at 0.3 eV, the lowest energy that is looked at, so no onset is given. A clear window, in which it stays under 1 just above the plasmon, is looked for only where the plasmon lies under 5 eV.", "At 633 nm, by axis, ε is 11 + 20i across c and 0.91 + 35i along c. Depending on the polarisation, it reflects 49% across c and 62% along c, a contrast of 13 points.", "Between 0.5 and 5 eV, a small sphere of it in water absorbs with its most prominent peak at 2.12 eV, where its cross-section for each volume is 7.4 μm² per μm³ and ε is 4.8 + 26i for the polarisation that absorbs most. By 5 eV that cross-section has risen further, to 36. The sphere's plasmon needs ε₁ near −3.5 and a small ε₂.", "From 2.70 eV to 3.57 eV, ε₁ is negative for one polarisation and positive for another, and that is the widest of several such stretches. But to count as hyperbolic it has to be larger in size than ε₂ in both, and no such range is 0.05 eV wide. Within that stretch it comes nearest at 2.84 eV, where ε is 15 + 25i across c and −3.6 + 25i along c."]}, "run_times": {"this_property": ["r²SCAN single point with independent-particle optics (8 atoms, 486 k-points, 79 bands, k·p interpolation between the k-points): 57 s on 4 vCPUs (AMD EPYC)."]}}